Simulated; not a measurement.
{"formula": "CaAu6Si2", "space_group": "P4/mmm", "property": "Bader charges", "method": {"name": "r²SCAN, with Bader's analysis of the density", "program": "our DFT code", "known_error": "In our tests on over 100 crystals, our DFT code's and VASP's mean charges of an element differed by 0.01 e in the median, and by about 0.3 e at most, in perchlorates, where our DFT code's match a calculation with all the electrons."}, "notes": ["Sites are numbered by element in the order of the structure's list, and are given only where an element's atoms differ by 0.05 e or more.", "A Bader charge is not an oxidation state: in a salt it's usually smaller, and in an alloy it also counts how the atoms share the space.", "Our own script averages the atoms' charges, and gives any maximum of the density on a bond between two like atoms of a non-metal or metalloid to those atoms.", "Electrons between the atoms, as in an electride, count as an atom's unless the density has a maximum there.", "The values leave out spin–orbit coupling."], "structure": {"cell": {"a": 4.417, "c": 8.469}, "sites": [["Ca", "1a", 0, 0, 0], ["Au", "1b", 0, 0, 0.5], ["Au", "1d", 0.5, 0.5, 0.5], ["Au", "4i", 0, 0.5, 0.272], ["Si", "2h", 0.5, 0.5, 0.1397]], "relaxed_in": "r²SCAN", "starting_structure": "a calculated one from the Alexandria database"}, "values": {"mean_charges_e": {"Ca": 1.47, "Au": -0.43, "Si": 0.56}, "charges_of_unlike_sites_e": {"Au1": -0.1, "Au2": -0.12, "Au3": -0.59}, "mean_basin_volumes_Å3": {"Ca": 13.3, "Au": 20.5, "Si": 14.4}}, "ground_state": {"method": "r²SCAN", "program": "our DFT code", "energy_above_hull_meV_per_atom": 2, "magnetic_order": "none"}, "run_times": {"this_property": ["Our DFT code, r²SCAN single point with Bader charges (9 atoms, 512 k-points): 28 s on 4 vCPUs (AMD EPYC)."]}}